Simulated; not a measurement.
{"formula": "Ta2Ni21B6", "space_group": "Fm-3m", "property": "electric field gradients and quadrupole couplings", "method": {"name": "r²SCAN", "program": "our DFT code", "known_error": "In our tests on 74 crystals, 83 quadrupole couplings of various elements lay typically 10% from the measured ones, and within 25% four times in five, though small ones can be far off."}, "notes": ["The gradients are for atoms at rest. Vzz is the tensor's principal value of largest size. A coupling is the size of eQVzz/h, for the isotope's tabulated quadrupole moment Q (Stone, IAEA, INDC(NDS)-0833, 2021). A site's number counts its element's sites in the structure's order.", "Spin–orbit coupling is left out, which can move the gradients at and beside Ta. In our tests it moved some heavy elements' by next to nothing, and Bi's in Bi₂Se₃ by over half."], "caution": "Some of these results are doubtful; see the notes after them.", "structure": {"cell": {"a": 10.424}, "sites": [["Ta", "8c", 0.25, 0.25, 0.25], ["Ni", "4a", 0, 0, 0], ["Ni", "32f", 0.3841, 0.3841, 0.3841], ["Ni", "48h", 0, 0.1703, 0.1703], ["B", "24e", 0.2679, 0, 0]], "relaxed_in": "r²SCAN", "starting_structure": "a calculated one from the Materials Project"}, "values": {"sites": {"Ta": {"Vzz_1e21_V_per_m2": 0.0}, "Ni1": {"Vzz_1e21_V_per_m2": 0.0}, "Ni2": {"Vzz_1e21_V_per_m2": 5.89, "asymmetry": 0.0, "isotope": "61Ni", "quadrupole_coupling_size_MHz": 23.1, "highest_NQR_line_MHz": 11.5}, "Ni3": {"Vzz_1e21_V_per_m2": -1.51, "asymmetry": 0.85, "isotope": "61Ni", "quadrupole_coupling_size_MHz": 5.91, "highest_NQR_line_MHz": 3.3}, "B": {"Vzz_1e21_V_per_m2": 0.29, "asymmetry": 0.0, "Vzz_axis": "along ⟨100⟩", "isotope": "11B", "quadrupole_coupling_size_MHz": 0.281, "highest_NQR_line_MHz": 0.141}}}, "ground_state": {"method": "r²SCAN", "program": "our DFT code", "energy_above_hull_meV_per_atom": 0, "magnetic_order": "none"}, "notes_on_the_results": {"notes": ["Among the atoms of B, Vzz lies along 3 different directions.", "By Löwdin's projections, B's p orbital along the axis of Vzz holds 0.97 electrons, and the two across it 0.99 each on average. These counts move charge from anions to cations, so they compare only between sites with like neighbours, and to about 0.03 electron. In our tests an imbalance of under 0.2 electron followed the gradient poorly.", "The gradient at Ni2 and Ni3 is less sure than the known error says. In our repeats of gradients over 0.3 × 10²¹ V/m² that passed our other checks, our DFT code's and VASP's sizes differed by over a quarter at 17 of 48 sites of Ni and 12 of 44 of Ir, against 4% of all others.", "At Ni2 and Ni3, a coarser mesh of k-points may change the gradient by up to a quarter, or by 0.04 × 10²¹ V/m² where it is small.", "Where the asymmetry is near 1, Vzz's sign and axis say little."]}, "run_times": {"this_property": ["Our DFT code, r²SCAN single point with electric field gradients (29 atoms, 7×7×7 k-mesh): 15 s on 16 vCPUs (AMD EPYC).", "Our DFT code, r²SCAN single point with electric field gradients (29 atoms, 6×6×6 k-mesh): 39 s on 4 vCPUs (AMD EPYC).", "Our DFT code, r²SCAN single point (29 atoms, 7×7×7 k-mesh): 18 s on 16 vCPUs (AMD EPYC).", "Together these used 11 vCPU-minutes."]}}